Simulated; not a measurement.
{"formula": "Sr3Al2", "space_group": "Cmmm", "property": "plasma frequency and Fermi velocity", "method": {"name": "r²SCAN", "program": "The DFT code and BoltzTraP2 26.3.1", "known_error": "In our tests on 28 metals, its plasma frequencies missed the measured ones by 13% in the median and were mostly too high, most of all in the magnets Fe and FeSn, at 1.7 and 2.6 times the measured."}, "notes": ["BoltzTraP2 interpolated the bands from 190 irreducible k-points. The sums over the Fermi surface are at 300 K, without spin–orbit coupling. The plasma frequency is Drude's, unscreened. All electrons are taken to have one mean free path λ, which isn't calculated. Correlations that make electrons heavier are left out.", "These are the figures of the magnetic order that is given, and can change much with that order."], "caution": "The crystal's structure or ground state is in some doubt; see the notes after the results.", "values": {"plasma_frequency_eV": 2.52, "rms_fermi_velocity_1e5_m_per_s": 3.16, "resistivity_times_mean_free_path_1e-16_ohm_m2": 26.8, "lowest_plasma_frequency_eV": 2.23, "highest_plasma_frequency_eV": 2.66, "resistivity_times_mean_free_path_along_best_axis_1e-16_ohm_m2": 23.0, "resistivity_times_mean_free_path_along_worst_axis_1e-16_ohm_m2": 38.5, "spin_polarisation_of_current_percent": -13}, "structure": {"cell": {"a": 4.568, "b": 16.883, "c": 4.984}, "sites": [["Sr", "2a", 0, 0, 0], ["Sr", "4j", 0, 0.3482, 0.5], ["Al", "4i", 0, 0.2094, 0]], "relaxed_in": "r²SCAN", "starting_structure": "a calculated one from the Alexandria database"}, "ground_state": {"method": "r²SCAN", "program": "dft", "energy_above_hull_meV_per_atom": 46, "magnetic_order": "ferromagnetic", "kind_of_order_is_decided_in_this_method": false}, "notes_on_the_results": {"notes": ["The plasma frequency is 2.66 eV along c, 2.64 along a and 2.23 along b, with a root mean square of 2.52.", "The resistivity times λ is 23.0 × 10⁻¹⁶ Ω m² along c, 23.4 along a and 38.5 along b, with a harmonic mean of 26.8.", "The mean plasma frequency is 1.66 eV for the majority spin and 1.89 eV for the minority spin, which add in squares. In these sums the two spins have 0.47 and 0.46 states per eV and atom, with root-mean-square velocities of 2.95 and 3.36 × 10⁵ m/s. With one relaxation time, the current's spin polarisation is 13%, in favour of the minority spin.", "The remaining notes are on the crystal's structure and ground state.", "Learned potentials relaxed some other structures of this formula and put them higher, and DFT didn't calculate them, so one may still be lower.", "The magnetic order is undecided, since a rougher run with opposed spins, which are slight within the atomic spheres, ended near or below parallel spins and wasn't followed up. DFT often gives a metal weak moments that the real one lacks, so this one's may not be real."]}, "run_times": {"this_property": ["r²SCAN single point with band energies, 3 runs (5 atoms, 450 k-points, spin-polarised): from 19 s (bands at 190 k-points) to 26 s (bands at 320 k-points) on 16 vCPUs (AMD EPYC), summing to 65 s.", "BoltzTraP2, band interpolation and Boltzmann transport, 2 runs (5 atoms, 8 bands): 4 s (84 irreducible k-points) and 4 s (190 irreducible k-points) on 4 vCPUs (AMD EPYC).", "Together these used 18 vCPU-minutes."]}}